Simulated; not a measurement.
{"formula": "Nb4VMo", "space_group": "P-3m1", "property": "magnetic ground state among collinear orders", "method": {"name": "r²SCAN", "program": "dft", "known_error": "On metals of V to Ni other than oxides and halides in our tests, it told rightly whether a magnet has a net moment or is an antiferromagnet in 82 of 96, made strong magnets' net moments 14% too large on average, and gave moments to 13 of 22 that have no magnetic order. Its competing phases and elements may have used any of our builds. Put on one zero, their energies agreed within 0.13 meV per atom in nine of ten, but about one magnetic run in fifty ended in another state."}, "notes": ["The moments are spins alone, and a site's is that within a sphere whose radius is about 0.4 of its atom's shortest bond.", "A label such as Nb2 counts that element's sites, in the structure's order.", "Moments that are too large can reverse the polarisation's sign, as they do in iron.", "In our tests r²SCAN made most magnetic metals' net moments too large, a few by over half. A weak moment can be several times too large, and even a large one may not be real."], "caution": "Some of these results are doubtful; see the notes after them.", "structure": {"cell": {"a": 4.534, "c": 5.695}, "sites": [["Nb", "2d", "1/3", "2/3", 0.1583], ["Nb", "2d", "1/3", "2/3", 0.6646], ["V", "1a", 0, 0, 0], ["Mo", "1b", 0, 0, 0.5]], "relaxed_in": "r²SCAN", "starting_structure": "a calculated one from the Alexandria database"}, "values": {"magnetic_order": "ferromagnetic", "kind_of_order_is_decided_in_this_method": false, "net_moment_μB_per_formula_unit": 1.06, "magnetisation_T": 0.12, "site_moments_μB": {"Nb2": -0.04, "V": 1.01, "Mo": -0.04}, "spin_polarisation_at_fermi_level_percent": -14, "list_of_orders": [{"order": "parallel spins", "energy_meV_per_magnetic_atom": 0}, {"order": "spins opposed in none of the V–V pairs at 4.53 Å and all at 5.70 Å", "energy_meV_per_magnetic_atom": 0.9}, {"order": "spins opposed in 1/3 of the V–V pairs at 4.53 Å and none at 5.70 Å (0.8 μB on V)", "energy_meV_per_magnetic_atom": 12.8}, {"order": "spins opposed in 2/3 of the V–V pairs at 4.53 Å and none at 5.70 Å (0.7 μB on V)", "energy_meV_per_magnetic_atom": 16.8}]}, "ground_state": {"method": "r²SCAN", "program": "dft", "energy_above_hull_meV_per_atom": 65}, "notes_on_the_results": {"notes": ["By their coarse meshes of k-points, the list's energies can be several meV off.", "The polarisation is averaged over about 0.1 eV, and is negative since it favours the minority spin.", "The magnetic order is undecided, since the lowest states are too close to rank with confidence. One of them has opposed spins and no net moment, and the values are for another.", "This is the lowest state found from six collinear starts. The list's distances and energies, per V, are from rougher runs with fewer k-points, on the structure relaxed from parallel spins. With the full k-points, and relaxed only where that promised a gain, the best other state lies 2.5 meV per V higher. The list leaves out the state without moments, which lies at +19.6."]}}